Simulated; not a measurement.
{"what": "Modifying a surface, as before an etch: added HF, on a rearranged form of hydroxylated α-Al₂O₃(1-102), with terminal OH and bridging OH", "coverage": "4 HF molecules in the cell, which is 3.3 per nm², or 4/5 for each (1×1) cell of the unreconstructed face", "series": "The coverage changes, through 1, 2, 4, 6 and 8 in the cell.", "method": "Plane-wave PAW DFT in our DFT code, with a smooth cutoff centred on 570 eV, a Γ-centred 2×2 mesh, a dipole correction, and Gaussian smearing of 0.02 eV, extrapolated to zero. Slabs and gases were relaxed in r²SCAN+rVV10. RPBE, rev-vdW-DF2 and HSE06 are single points on the r²SCAN+rVV10 structures and lattice, and of those only rev-vdW-DF2 has dispersion. The cell keeps the untreated lattice, so a modified layer can be strained. Energies have no zero-point, thermal or spin–orbit terms, and none is a barrier. Each slab's energy had a search for lower electronic states, spin-polarised ones included (a lighter one in HSE06). Each gas is the lowest of a few shapes, in each functional's own lowest spin, which needn't be the measured ground state.", "starting_surface": "Al₆₀H₂₀O₁₀₀, over 121.7 Å². The slab was cut from the bulk crystal, with 3 layers of five planes, of which the lowest is held. Water was split on it, at places that were sought with the learned potential PET-MAD and ranked in r²SCAN+rVV10. Its back has the same ending, which is held too. All that, and any count in its name, describes the surface as it was first made. A further search with nothing added, on learned potentials and then in DFT, found a rearranged form, which is the start here. Its energy against the first, in eV a cell, is -0.35 in r²SCAN+rVV10, +0.01 in RPBE and -0.27 in rev-vdW-DF2. Back bonds broken: none. New ones: none. It has 4 fewer OH and 2 more H₂O. A real surface needn't have this form.", "search": "Basin hopping with short anneals, on the learned potentials PET-MAD-XS and PET-MAD-S (1.6), which have no spin, tried 6,800 structures, with the added atoms on the surface, in its bonds and beneath it. The lowest from a search that began on the surface as it was first made was a start and a candidate too. The lowest structures at a lower coverage (repeated at other sites) and with other added elements were also tried here, first on a learned potential. The surface's own atoms could move, but none was added or lost. A structure didn't count if a molecule had come off (but for a hydride that hydrogen bonds hold), if two like added atoms had bonded, if one lay among the held atoms, or if it stood over 6 Å above the starting top. DFT calculated 17 of them and relaxed 14, with PET-MAD-S choosing the optimiser's steps. The lowest in this cell needn't be the real surface's form, nor one that it can reach.", "known_errors": "This surface's values haven't been checked against measurements. On elemental metals, r²SCAN+rVV10 overbound 14 measured adatoms by a mean 12% of their bonds (0.41 eV), and RPBE erred by 5%. Against nine measured enthalpies of reactions among main-group gases, the bare electronic energies were off by a mean 2% (0.16 eV) in r²SCAN+rVV10, 8% in RPBE, 5% in rev-vdW-DF2 and 2% in HSE06. Against four of tungsten's fluorides, which also lack spin–orbit coupling, r²SCAN+rVV10 overbound by a mean 7% (0.9 eV). Removal energies haven't been checked against measurements, and aren't etch rates. They can jump by several eV between coverages, with how well the hole heals. Of about 1,600 whose remaining atoms another calculation also reached, a fifth were over 10% lower with the rest in its lowest known form. RPBE's removal energies can be far below the others'. In one test each on Si, TiN and HfO₂, relaxing the slabs in RPBE at its own volume raised them by 1, 5 and 19% (up to 0.65 eV), which closed under a fifth of that difference. A second search, twice as hard and from another seed, ended over 0.05 eV a cell above or below the first in 3 of 78 plain overlayers, and in 33 of 76 rebuilt layers. Those 33 differed by a median 3% of the mean reaction energy (0.04 eV), and four by over 10%. On the same structures and one k-point, VASP differed from our DFT code by a mean 0.7% in both 173 reaction energies (0.01 eV) and 100 removal energies (0.03 eV).", "lowest_structure_in_r²SCAN+rVV10": "The added atoms lie on the surface, and break none of its back bonds. Still whole: 0 of the 4 HF.", "reaction_energies_eV (negative is downhill)": [{"reaction": "HF(g) → HF(surface, split or whole)", "mean_from_the_starting_surface": {"r²SCAN+rVV10": -2.41, "RPBE": -1.72, "rev-vdW-DF2": -2.17, "HSE06": -2.1}, "methods_on_its_sign": "they agree", "mean_from_2_to_4_in_the_cell": {"r²SCAN+rVV10": -2.39, "RPBE": -1.62, "rev-vdW-DF2": -2.14, "HSE06": -2.05}}], "taking_off_an_atom": {"about": "The energy to take one atom of the surface into the gas, alone or with ligands from within 5 Å. PET-MAD-S ranked up to 12 unlike atoms that have enough within that reach, mostly with only their own and the nearest others, and DFT relaxed what the easiest of those left behind. That had no further search, so each value is an upper bound on its reaction's energy in this cell. A lone atom was taken from a modified site. Bonds and moves are net changes, since a like atom can drop into the hole. Only these products were tried.", "from_this_surface": [{"leaves_as": "AlF₃(g)", "its_unpaired_electrons_in_r²SCAN+rVV10": 0, "energy_eV": {"r²SCAN+rVV10": 6.23, "RPBE": 4.2, "rev-vdW-DF2": 5.55, "HSE06": 5.38}, "methods_on_the_sign": "they agree", "bonds_cut": {"Al–O": 5, "Al–F": 2}, "its_ligands": "It had 1 of its 3 ligands, and took 2 from other atoms.", "atoms_tried": 5, "largest_move_of_the_rest_Å": 1.46}, {"leaves_as": "H₂O(g)", "its_unpaired_electrons_in_r²SCAN+rVV10": 0, "energy_eV": {"r²SCAN+rVV10": 2.13, "RPBE": 1.22, "rev-vdW-DF2": 1.9, "HSE06": 1.75}, "methods_on_the_sign": "they agree", "bonds_cut": {"Al–O": 1, "O–H": 1}, "its_ligands": "It had 1 of its 2 ligands, and took 1 from other atoms.", "atoms_tried": 12, "largest_move_of_the_rest_Å": 0.55, "with_the_rest_in_its_lowest_known_form": {"about": "Another calculation reached a lower structure of the remaining atoms, by taking H₂O off the surface with added HF (4 in the cell), in another structure of that surface. Getting there from this one may take several hops, which weren't calculated.", "energy_eV": {"r²SCAN+rVV10": 1.84, "RPBE": 1.05, "rev-vdW-DF2": 1.68, "HSE06": 1.47}}}]}, "the_modified_layer": {"about": "All in r²SCAN+rVV10, as means over each group. For the surface's own atoms, two numbers are the values before and after the modification. Bonds are judged by distance. A back bond joins two of the starting surface's atoms, other than H and terminal groups, and counts as broken once it's 25% longer or another atom has gone into it. ICOHP (more negative for a stronger covalent bond, and not a bond energy) and the bond order ICOBI come from our DFT code's own, still provisional projection, and compare only between bonds of the same elements. Bader's charges are left out where their basins are in doubt. Löwdin's depend on the projection, and show only trends.", "added_atoms": [{"atoms": "4 F, bonded to 1 Al", "height_over_those_Å": 1.57, "Bader_charge_e": -0.88, "Löwdin_charge_e": -0.55, "F–Al": {"length_Å": 1.727, "ICOHP_eV": -6.95, "ICOBI": 0.51}}, {"atoms": "4 H, bonded to 1 O", "height_over_those_Å": 0.72, "Bader_charge_e": 0.63, "Löwdin_charge_e": 0.42, "H–O": {"length_Å": 0.975, "ICOHP_eV": -9.18, "ICOBI": 0.76}}], "lowest_and_highest_added_atom_over_the_starting_top_Å": [-1.43, -0.77], "mean_distance_to_the_nearest_like_added_atom_Å": {"F": 3.79, "H": 3.82}, "the_surface's_atoms": [{"atoms": "4 Al, bonded to 1 F of the added atoms", "rise_Å": 0.22, "Bader_charge_e": [2.58, 2.61], "change_of_Löwdin_charge_e": 0.0, "back_bonds_an_atom": {"before": 5.0, "kept": 5.0}, "kept_back_bonds": {"to": "O", "length_Å": [1.861, 1.937], "ICOHP_eV": [-5.12, -4.35], "ICOBI": [0.462, 0.371]}}, {"atoms": "4 O, bonded to 1 H of the added atoms", "rise_Å": 0.07, "Bader_charge_e": [-1.71, -1.52], "change_of_Löwdin_charge_e": 0.16, "back_bonds_an_atom": {"before": 3.0, "kept": 3.0}, "kept_back_bonds": {"to": "Al", "length_Å": [1.84, 1.972], "ICOHP_eV": [-5.57, -4.0], "ICOBI": [0.498, 0.337]}}], "broken_back_bonds_in_the_cell": 0}, "levels_eV": {"about": "The edges are the highest filled and lowest empty levels on the mesh, from the vacuum over the top face. The whole slab's are often states of its untreated back, so the upper half's take only levels with a third or more of their weight above about the starting slab's middle, and can jump by 1 eV or more as a level crosses that share. They are a thin slab's, which may be surface states, and aren't the bulk's ionisation energy or electron affinity.", "edges": {"r²SCAN+rVV10": {"before": {"whole_slab": [-6.41, -1.4], "upper_half": [-6.41, -1.4]}, "after": {"whole_slab": [-7.13, -2.02], "upper_half": [-7.13, -1.6]}}, "HSE06": {"before": {"whole_slab": [-7.22, -1.23], "upper_half": [-7.22, -1.23]}, "after": {"whole_slab": [-8.0, -1.91], "upper_half": [-8.0, -1.38]}}}, "rise_of_the_vacuum_level_over_the_held_atoms'_potential": {"r²SCAN+rVV10": 0.71, "RPBE": 0.7, "rev-vdW-DF2": 0.66, "HSE06": 0.76}}, "other_structures": {"others_that_r²SCAN+rVV10_relaxed_to_within_0.01_to_0.2_eV_a_cell": 6, "some_with_other_sites_or_bonds (which needn't be the next lowest)": [{"r²SCAN+rVV10_energy_above_this_one_eV_a_cell": 0.4, "added_atoms": "4 H bonded to 1 O; 3 F bonded to 1 Al; 1 F bonded to 3 Al. Broken bonds of the surface's own: 2."}]}, "structure": {"about": "Relaxed in r²SCAN+rVV10, in Cartesian Å, and without its 115 deepest atoms.", "cell": [[10.798, 0.0, 0.0], [0.674, 11.272, 0.0], [0.0, 0.0, 33.0]], "added": ["F 8.68 9.89 14.51", "F 3.95 0.83 14.45", "F 4.07 9.21 14.43", "F 1.72 4.91 14.43", "H 4.07 6.75 13.98", "H 2.69 10.42 13.91", "H 5.71 0.04 13.91", "H 11.12 5.91 13.86"], "others": ["H 10.81 3.40 15.17", "H 6.86 5.73 15.00", "H 8.68 7.78 15.00", "H 9.98 11.02 14.82", "H 10.17 1.15 14.80", "H 6.09 3.48 14.79", "H 5.11 2.18 14.77", "O 10.17 0.16 14.61", "O 6.02 2.50 14.58", "O 10.62 2.71 14.53", "O 8.22 7.08 14.53", "O 6.42 5.01 14.52", "H 6.91 8.13 13.90", "H 1.43 2.35 13.88", "H 8.06 4.57 13.88", "O 8.80 4.68 13.22", "O 6.57 8.77 13.21", "O 4.63 6.92 13.21", "O 2.41 11.04 13.20", "O 2.15 2.43 13.19", "O 10.77 6.54 13.19", "O 6.33 0.16 13.16", "O 4.14 4.30 13.08", "O 8.33 2.02 13.08", "O 11.25 9.17 13.07", "Al 9.81 3.08 12.95", "Al 8.87 6.62 12.93", "Al 5.65 5.33 12.92", "Al 2.37 4.37 12.91", "Al 4.72 8.86 12.88", "Al 8.12 9.94 12.88", "Al 3.27 0.96 12.87", "Al 11.33 11.01 12.86", "Al 6.57 2.09 12.83", "Al 1.39 7.77 12.60", "O 0.51 4.04 12.16", "O 7.13 6.30 12.15", "O 2.20 6.12 12.15", "O 10.62 1.50 12.14", "O 4.65 10.56 12.14", "O 8.82 8.31 12.13", "O 2.96 8.56 12.12", "O 4.73 1.80 12.12", "O 9.57 10.81 12.11", "O 6.43 3.79 12.10", "Al 4.56 3.53 11.42", "Al 8.76 1.27 11.42", "Al 10.31 9.15 11.40", "Al 1.26 2.39 11.39", "Al 7.01 7.99 11.38", "Al 7.91 4.61 11.37", "Al 5.46 0.12 11.36", "Al 2.84 10.28 11.36", "Al 3.73 6.85 11.36", "Al 0.37 5.68 11.35", "O 5.19 8.10 11.08", "O 2.37 0.91 11.07", "O 9.36 5.85 11.06", "O 7.21 9.91 11.06", "O 2.73 3.60 11.04", "O 6.94 1.31 11.03", "O 1.03 10.38 11.01", "O 9.00 3.18 11.00", "O 4.80 5.44 11.00", "O 0.55 7.65 10.97"]}, "run_times": ["r²SCAN+rVV10 relaxation of the starting surface in our DFT code, with other functionals' single points, 2 runs (180 atoms): 586 to 1,087 s each on 16 vCPUs (AMD EPYC, AMD EPYC 9755).", "r²SCAN+rVV10 relaxations of a gas in our DFT code, with other functionals' single points, 3 runs (2 to 4 atoms): 85 to 1,851 s each on 8 vCPUs (AMD EPYC).", "r²SCAN+rVV10 relaxations with the treatment undone, in our DFT code (180 atoms): 217 s on 16 vCPUs (AMD EPYC 9755).", "HSE06 single points in our DFT code, from r²SCAN+rVV10's states, 2 runs (180 to 188 atoms): 42 to 96 s each on one H100.", "basin hopping on the learned potentials PET-MAD-XS and PET-MAD-S (1.6), 2 runs (188 atoms): 5,150 to 7,484 s each on 16 vCPUs (AMD EPYC).", "r²SCAN+rVV10 relaxations of a coverage's candidates in our DFT code, with other functionals' single points (188 atoms): 4,477 s on 16 vCPUs (AMD EPYC 9755).", "relaxations with a learned potential, and not DFT, 3 runs (188 atoms): 1 to 2 s each on one shared H100.", "r²SCAN+rVV10 relaxations of the surfaces that products leave behind, in our DFT code, with other functionals' single points (184 atoms): 3,083 s on 16 vCPUs (AMD EPYC 9755)."]}